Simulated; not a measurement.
{"material": "HfO2 with Be on 3.12% of the cation sites and compensating vacancies on 1.56% of the O sites, as a (001) film at +2% biaxial strain", "wanted": "its permittivity, stiffness and piezoelectric constants", "series": ["HfO2 with 1 X on cation sites and 1 anion vacancy, in a cell of 32 formula units, as a (001) film at +2% strain: the element X changes", "Fluorite oxides with 1 Be on cation sites and 1 anion vacancy, in a cell of 32 formula units, as a (001) film at +2% strain: the host changes", "HfO2 with 1 Be on cation sites and 1 anion vacancy, in a cell of 32 formula units, as a (001) film: the strain changes"], "method": "Plane-wave PAW DFT in our DFT code, at 0 K, in a neutral periodic cell of 32 formula units, Hf31BeO63, with a smooth cutoff centred at 570 eV (510 in HSE06). Structures were searched with the learned potential PET-MAD, and relaxed on the forces of r²SCAN+rVV10. The cations are in one fixed quasi-random arrangement. Vacancies and guest anions are on the lowest sites that a search of each stress-free phase found. The search for the tetragonal phase leans against forms in which Hf and Zr lose their eighth bond, so such a form can lie lower. The film is a bulk cell with no surfaces, whose plane is held at this strain from the same composition's stress-free polar phase (positive is tensile). It can stretch and shear out of that plane. The other phases are clamped to that plane, each in the lowest of the orientations that fit it best. One that wasn't found may last in an orientation that fits less well. Values in r²SCAN, PBEsol and LDA are each relaxed again in that functional, on its own lattice. Gaps are between the last filled and the first empty level on four k-points that include Γ, after a search for lower electronic states, and HSE06's are on the r²SCAN+rVV10 structures. Optical permittivities and Born charges are by perturbation theory, on k-points that our DFT code refines. The ions' harmonic response, the stiffness and the Berry phases are by finite differences on the k-point (¼, ¼, ¼).", "definitions": "Permittivities are relative and at fixed strain, stiffnesses are at fixed field, and piezoelectric constants are the proper ones. All are those of one domain, with no part from moving walls, hopping defects or a change of phase. Axes 1, 2 and 3 are x, y and z, which lie along or near each cell's a, b and c. In the polar phase a is the long axis, and c points along the polarisation as counted from the fluorite structure. The tetragonal phase has a cell like the fluorite's, and its fourfold axis is that of its largest shift, which is usually a. d33f is along the normal of the film, with the plane across it clamped. A mean is a third of the trace. Stiffnesses are the slopes of the stress in the strained state, and C13 is that of σ3. The effective polar frequency is that at which one vibration with all the Born charges' strength would give the ions' part of the permittivity. The shifts are means along axis 3, for a field or a strain along it, and linearity is tested only there. Coordinations are Hoppe's effective ones.", "known_errors": ["Mean errors of r²SCAN+rVV10 against measurements at room temperature, with marks that were set beforehand: monoclinic and polar fluorites' static permittivity, 17% on 4 values (mark 25%); bulk yttria-stabilised zirconia's static permittivity, 21% on 4 values (mark 20%) and 44% on 1 change with doping, which misses; doped tetragonal and cubic films' static permittivity, 41% on 6 values (mark 25%), which misses; yttria-stabilised zirconia's optical permittivity, 9% on 1 value (mark 10%).", "For HfO2 and its alloys alone, the sizes were off by these amounts: static permittivity −31 to +145% (8 values).", "For ZrO2 and its alloys alone, the sizes were off by these amounts: static permittivity −11 to +27% (6 values); optical permittivity +9% (1 value).", "Laboratories differ by up to about half on these permittivities. Stiffnesses, piezoelectric constants, strained films and uncompensated vacancies weren't checked against measurements.", "Against denser k-meshes, in one or two doped cells, the semilocal permittivities, stiffnesses and e33 moved by 0.2% at most, and the shears' e by under 2%, but the one k-point splits tetragonal HfO2's two equal principal values by up to 6%.", "In 16 polar cells VASP, along our DFT code's patterns of shifts, differed on average by 2.9% in the ions' part of ε33, 3.7% in e33 and 0.6% in C33.", "In 3 doped hafnias, the standard deviation between two or three quasi-random arrangements was 0 to 2% in the monoclinic phase's mean static permittivity, 1 to 5% in the polar one's, 18 to 39% in the tetragonal one's and 7 to 43% in e33.", "In 5 doped zirconias, the standard deviation between two or three quasi-random arrangements was 0 to 1% in the monoclinic phase's mean static permittivity, 1 to 10% in the polar one's, 2 to 7% in the tetragonal one's and 3 to 32% in e33."], "phases": {"polar orthorhombic (Pca2₁)": {"mean_static_permittivity": {"r²SCAN+rVV10": 23.2, "r²SCAN": 24.5, "PBEsol": 25.0, "LDA": 23.2}, "static_permittivity_normal_to_the_film": {"r²SCAN+rVV10": 23.7, "r²SCAN": 25.4, "PBEsol": 25.3, "LDA": 23.1}, "static_permittivity_11_22_33": {"r²SCAN+rVV10": [19.7, 26.1, 23.7], "r²SCAN": [20.2, 27.9, 25.4], "PBEsol": [21.2, 28.5, 25.3], "LDA": [20.2, 26.2, 23.1]}, "mean_optical_permittivity": {"r²SCAN+rVV10": 4.64, "r²SCAN": 4.6, "PBEsol": 5.03, "LDA": 5.06}, "e33_C_per_m2": {"r²SCAN+rVV10": -2.32, "r²SCAN": -2.39, "PBEsol": -2.33, "LDA": -2.31}, "e31_C_per_m2": {"r²SCAN+rVV10": -2.82, "r²SCAN": -3.46, "PBEsol": -2.81, "LDA": -2.16}, "e32_C_per_m2": {"r²SCAN+rVV10": -1.81, "r²SCAN": -1.99, "PBEsol": -1.85, "LDA": -1.66}, "e15_C_per_m2": {"r²SCAN+rVV10": -0.49, "r²SCAN": -0.58, "PBEsol": -0.47, "LDA": -0.34}, "e24_C_per_m2": {"r²SCAN+rVV10": 0.33, "r²SCAN": 0.28, "PBEsol": 0.37, "LDA": 0.46}, "d33f_pm_per_V": {"r²SCAN+rVV10": -7.04, "r²SCAN": -7.6, "PBEsol": -7.58, "LDA": -7.03}, "C11_C22_C33_GPa": {"r²SCAN+rVV10": [255, 360, 336], "r²SCAN": [197, 351, 335], "PBEsol": [243, 341, 319], "LDA": [307, 364, 332]}, "C23_C13_C12_GPa": {"r²SCAN+rVV10": [101, 68, 80], "r²SCAN": [96, 47, 58], "PBEsol": [97, 68, 77], "LDA": [108, 94, 105]}, "C44_C55_C66_GPa": {"r²SCAN+rVV10": [87, 66, 106], "r²SCAN": [84, 50, 97], "PBEsol": [80, 58, 99], "LDA": [86, 76, 112]}, "gap_eV": {"r²SCAN+rVV10": 4.14, "r²SCAN": 4.27, "PBEsol": 3.73, "LDA": 3.61, "HSE06": 5.33}, "lattice_constants_A": {"r²SCAN+rVV10": [5.336, 5.133, 4.977], "r²SCAN": [5.353, 5.146, 4.998], "PBEsol": [5.334, 5.133, 4.974], "LDA": [5.286, 5.092, 4.923]}, "what_explains_them_in_r²SCAN+rVV10": {"angles_deg": [90.4, 90.2, 90.0], "volume_per_cation_site_A3": 34.08, "density_g_per_cm3": 9.974, "by_element": {"Be": {"coordination": 3.0, "bond_A": 1.567, "bader_charge_e": 1.76, "mean_born_charge_e": 1.95, "shift_against_O_pm_per_MV_per_cm": 0.22, "shift_against_O_pm_per_percent_of_strain": -0.21}, "Hf": {"coordination": 6.5, "bond_A": 2.137, "bader_charge_e": 2.73, "mean_born_charge_e": 5.18, "shift_against_O_pm_per_percent_of_strain": -1.54}, "O": {"coordination": 3.2, "bond_A": 2.111, "bader_charge_e": -1.37, "mean_born_charge_e": -2.58}}, "mean_stress_in_the_plane_GPa": 8.1, "anions'_mean_polar_shift_A": 0.246, "vacancies'_and_guest_anions'_sites": [{"what": "anion vacancy", "bonded_sites": ["Be", "Hf", "Hf", "Hf"]}], "effective_polar_frequency_per_cm": 285, "ions'_part_of_the_permittivity_33": {"linear": 19.2, "between fields of ±1 MV/cm": 19.2}, "with_the_ions_clamped": {"C33_GPa": 429}, "ions'_part_of_e33_C_per_m2": {"linear": -2.86, "between strains of ±0.5%": -2.86}}}, "tetragonal (P4₂/nmc)": {"not_found": "It distorted past our own limits for counting it as that phase. It ended 0.33 Å rms from the pure tetragonal phase, with 1 atom over 0.7 Å from its sites, and 38% of the way to the polar phase."}, "monoclinic (P2₁/c)": {"orientation": "It has its long axis (when stress-free) in the film's plane and its twofold axis in the film's plane.", "mean_static_permittivity": {"r²SCAN+rVV10": 17.0, "r²SCAN": 17.4, "PBEsol": 17.9, "LDA": 17.1}, "static_permittivity_normal_to_the_film": {"r²SCAN+rVV10": 19.0, "r²SCAN": 19.4, "PBEsol": 20.1, "LDA": 19.2}, "static_permittivity's_principal_values": {"r²SCAN+rVV10": [14.4, 17.6, 19.0], "r²SCAN": [14.7, 18.1, 19.5], "PBEsol": [15.1, 18.5, 20.1], "LDA": [14.4, 17.7, 19.2]}, "mean_optical_permittivity": {"r²SCAN+rVV10": 4.49, "r²SCAN": 4.47, "PBEsol": 4.86, "LDA": 4.89}, "gap_eV": {"r²SCAN+rVV10": 4.22, "r²SCAN": 4.31, "PBEsol": 3.83, "LDA": 3.74, "HSE06": 5.41}, "lattice_constants_A": {"r²SCAN+rVV10": [5.336, 5.133, 5.094], "r²SCAN": [5.353, 5.146, 5.107], "PBEsol": [5.334, 5.133, 5.094], "LDA": [5.286, 5.092, 5.051]}, "what_explains_them_in_r²SCAN+rVV10": {"angles_deg": [90.1, 99.4, 90.0], "volume_per_cation_site_A3": 34.41, "density_g_per_cm3": 9.877, "by_element": {"Be": {"coordination": 3.0, "bond_A": 1.574, "bader_charge_e": 1.76, "mean_born_charge_e": 2.03, "shift_against_O_pm_per_MV_per_cm": 0.38}, "Hf": {"coordination": 6.6, "bond_A": 2.122, "bader_charge_e": 2.72, "mean_born_charge_e": 5.11, "shift_against_O_pm_per_MV_per_cm": 0.56}, "O": {"coordination": 3.3, "bond_A": 2.096, "bader_charge_e": -1.37, "mean_born_charge_e": -2.54}}, "mean_stress_in_the_plane_GPa": 0.8, "vacancies'_and_guest_anions'_sites": [{"what": "anion vacancy", "bonded_sites": ["Be", "Hf", "Hf"], "nearest_dopant_A": 2.0}], "effective_polar_frequency_per_cm": 346, "ions'_part_of_the_permittivity_33": {"linear": 14.4, "between fields of ±1 MV/cm": 14.4}}}}, "changes": {"from": "HfO2 with Be on 3.12% of the cation sites and compensating vacancies on 1.56% of the O sites, as a (001) film at 0% biaxial strain", "the polar phase's static permittivity normal to the film": {"r²SCAN+rVV10": 1.9, "r²SCAN": 2.7, "LDA": 1.3, "methods_agree_on_the_sign": "yes"}, "the polar phase's e33, in C/m²": {"methods_agree_on_the_sign": "yes"}, "the polar phase's d33 with its plane clamped, in pm/V": {"methods_agree_on_the_sign": "yes"}}, "r²SCAN+rVV10_structure_of_the_polar_phase": {"cell_A": [[10.673, 0.0, 0.0], [0.0, 10.266, 0.0], [-0.027, -0.076, 9.953]], "fractional_positions": {"Be": "0.9522 0.0931 0.9905", "Hf": "0.9826 0.9934 0.5013; 0.0012 0.7424 0.7432; 0.0157 0.7598 0.2439; 0.9838 0.4862 0.0038; 0.9832 0.4897 0.4971; 0.0158 0.2570 0.7508; 0.0159 0.2526 0.2481; 0.7723 0.9874 0.7571; 0.7722 0.9852 0.2418; 0.7373 0.7559 0.0021; 0.7377 0.7581 0.4993; 0.7665 0.4870 0.7518; 0.7666 0.4911 0.2483; 0.7298 0.2563 0.0005; 0.7362 0.2530 0.4979; 0.4822 0.9886 0.0020; 0.4903 0.9884 0.4974; 0.5198 0.7509 0.7471; 0.5178 0.7527 0.2518; 0.4853 0.4873 0.0050; 0.4858 0.4888 0.5005; 0.5185 0.2562 0.7481; 0.5167 0.2515 0.2512; 0.2759 0.0036 0.7413; 0.2661 0.9866 0.2504; 0.2422 0.7452 0.0093; 0.2339 0.7571 0.5060; 0.2642 0.4943 0.7544; 0.2650 0.4887 0.2560; 0.2344 0.2540 0.0021; 0.2329 0.2580 0.4998", "O": "0.8620 0.8389 0.8657; 0.8882 0.8590 0.6217; 0.8648 0.8613 0.3780; 0.8717 0.8356 0.1327; 0.9342 0.5776 0.8211; 0.8221 0.5949 0.5781; 0.9333 0.5910 0.3202; 0.8151 0.5814 0.0657; 0.8622 0.3502 0.8762; 0.8893 0.3566 0.6245; 0.8618 0.3585 0.3758; 0.8860 0.3543 0.1275; 0.9366 0.0921 0.8329; 0.8211 0.0931 0.5806; 0.9326 0.0919 0.3257; 0.8234 0.0935 0.0685; 0.6078 0.8854 0.8758; 0.6425 0.8904 0.6267; 0.6156 0.8868 0.3754; 0.6342 0.8940 0.1238; 0.6799 0.6501 0.8204; 0.5698 0.6555 0.5714; 0.6848 0.6549 0.3237; 0.5696 0.6532 0.0760; 0.6117 0.3896 0.8756; 0.6396 0.3889 0.6247; 0.6121 0.3875 0.3761; 0.6351 0.3891 0.1266; 0.6829 0.1542 0.8228; 0.5685 0.1571 0.5697; 0.6848 0.1531 0.3205; 0.5676 0.1555 0.0714; 0.3402 0.8715 0.8822; 0.3924 0.8602 0.6282; 0.3635 0.8535 0.3785; 0.3927 0.8520 0.1266; 0.4251 0.5990 0.8325; 0.3191 0.5942 0.5787; 0.4342 0.5876 0.3251; 0.3207 0.5850 0.0803; 0.3611 0.3605 0.8782; 0.3871 0.3601 0.6295; 0.3626 0.3553 0.3791; 0.3881 0.3534 0.1286; 0.4368 0.0941 0.8228; 0.3224 0.0923 0.5653; 0.4357 0.0850 0.3198; 0.3169 0.0896 0.0755; 0.1348 0.8875 0.6567; 0.1150 0.8910 0.3855; 0.1492 0.8740 0.1290; 0.1732 0.6693 0.8274; 0.0665 0.6564 0.5700; 0.1845 0.6538 0.3297; 0.0695 0.6494 0.0746; 0.1137 0.3916 0.8759; 0.1382 0.3933 0.6261; 0.1123 0.3869 0.3766; 0.1387 0.3888 0.1278; 0.1848 0.1578 0.8210; 0.0713 0.1561 0.5746; 0.1830 0.1549 0.3202; 0.0613 0.1628 0.0640"}}, "run_times": ["one phase's search with PET-MAD, and its r²SCAN+rVV10 relaxations in our DFT code, 6 runs (95 atoms): 667 to 2,602 s each on 4 vCPUs (AMD EPYC).", "one phase's r²SCAN+rVV10 relaxations in our DFT code as a clamped film, with starts and steps from PET-MAD (95 atoms): 217 s on 4 vCPUs (AMD EPYC).", "one phase's r²SCAN+rVV10 relaxations in our DFT code as a clamped film, with starts and steps from PET-MAD, 2 runs (95 atoms): 288 to 540 s each on 8 vCPUs (AMD EPYC, Intel Xeon).", "r²SCAN+rVV10 relaxations and responses to fields and strains, for 3 phases, in our DFT code (95 atoms): 4,703 s on 16 vCPUs (AMD EPYC).", "the phases relaxed again in r²SCAN, in our DFT code, with steps from PET-MAD (95 atoms): 294 s on 8 vCPUs (AMD EPYC).", "r²SCAN relaxations and responses to fields and strains, for 3 phases, in our DFT code (95 atoms): 3,016 s on 16 vCPUs (AMD EPYC).", "the phases relaxed again in PBEsol, in our DFT code, with steps from PET-MAD (95 atoms): 248 s on 8 vCPUs (Intel Xeon).", "PBEsol relaxations and responses to fields and strains, for 3 phases, in our DFT code (95 atoms): 1,595 s on 16 vCPUs (Intel Xeon).", "the phases relaxed again in LDA, in our DFT code, with steps from PET-MAD (95 atoms): 342 s on 8 vCPUs (AMD EPYC).", "LDA relaxations and responses to fields and strains, for 2 phases, in our DFT code (95 atoms): 1,692 s on 16 vCPUs (AMD EPYC).", "HSE06 single points in our DFT code, with a search for lower electronic states (95 atoms): 31 s on one H100."]}